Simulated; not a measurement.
{"formula": "Cs2Cu3CoF12", "space_group": "P1", "property": "Bader charges", "method": {"name": "r²SCAN+U (U = 3 eV on Cu and 2.3 eV on Co), with Bader's analysis of the density", "program": "our DFT code", "known_error": "In our tests on over 100 crystals, our DFT code's and VASP's mean charges of an element differed by 0.01 e in the median, and by about 0.3 e at most, in perchlorates, where our DFT code's match a calculation with all the electrons."}, "notes": ["Sites are numbered by element in the order of the structure's list, and are given only where an element's atoms differ by 0.05 e or more.", "A Bader charge is not an oxidation state: in a salt it's usually smaller, and in an alloy it also counts how the atoms share the space.", "Our own script averages the atoms' charges, and gives any maximum of the density on a bond between two like atoms of a non-metal or metalloid to those atoms.", "The remaining notes are on the crystal's structure and ground state.", "The crystal's structure is within 0.1 Å of space group P-1.", "In our tests on five chlorides and bromides, the gap in r²SCAN with a U was up to 1.5 eV too narrow. We have tested no fluoride, whose gap may be several eV too narrow.", "r²SCAN+U can choose the wrong magnetic order, or give one to a crystal that really has none.", "Where Cu is beyond divalent, the gap and the moments can be false: r²SCAN with a U gave both to LaCuO₃, whose films are paramagnetic metals (Wang et al., arXiv:2504.07369, 2025).", "With a U, an order of the d orbitals can distort a crystal far more than it really does."], "structure": {"cell": {"a": 7.133, "b": 7.236, "c": 7.245, "alpha": 91.53, "beta": 118.93, "gamma": 118.38}, "sites": [["Cs", "1a", 0, 0, 0], ["Cs", "1a", 0.4902, 0.2357, 0.7321], ["Cu", "1a", 0.2438, 0.6175, 0.3646], ["Cu", "1a", 0.7429, 0.618, 0.3646], ["Cu", "1a", 0.7438, 0.1171, 0.365], ["Co", "1a", 0.2434, 0.6174, 0.8643], ["F", "1a", 0.0211, 0.7017, 0.7199], ["F", "1a", 0.1139, 0.5408, 0.054], ["F", "1a", 0.374, 0.6943, 0.6757], ["F", "1a", 0.4665, 0.5335, 0.0101], ["F", "1a", 0.4922, 0.9552, 0.4222], ["F", "1a", 0.4985, 0.5441, 0.4341], ["F", "1a", 0.5131, 0.9285, 0.0601], ["F", "1a", 0.6148, 0.299, 0.2819], ["F", "1a", 0.8784, 0.9388, 0.4525], ["F", "1a", 0.9747, 0.3061, 0.6702], ["F", "1a", 0.9879, 0.6881, 0.2969], ["F", "1a", 0.9943, 0.2795, 0.3066]], "relaxed_in": "r²SCAN+U (U = 3 eV on Cu and 2.3 eV on Co)", "starting_structure": "a calculated one from the Alexandria database"}, "values": {"mean_charges_e": {"Cs": 0.95, "Cu": 1.58, "Co": 2.0, "F": -0.72}, "charges_of_unlike_sites_e": {"Cu1": 1.51, "Cu2": 1.48, "Cu3": 1.75}, "mean_basin_volumes_Å3": {"Cs": 36.7, "Cu": 8.1, "Co": 7.2, "F": 13.9}}, "ground_state": {"method": "r²SCAN+U", "program": "our DFT code", "energy_above_hull_meV_per_atom": 0, "magnetic_order": "antiferromagnetic"}, "notes_on_the_results": {"notes": ["The remaining notes are on the crystal's structure and ground state.", "The crystal's relaxation began in space group R-3m with 18 atoms in the primitive cell, and didn't keep that symmetry."]}, "run_times": {"this_property": ["Our DFT code, r²SCAN+U single point with Bader charges (36 atoms, 75 k-points, spin-polarised): 5.5 min on 16 vCPUs (Intel Xeon)."]}}